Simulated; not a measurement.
{"formula": "Mg3Pt", "space_group": "P6_3/mmc", "property": "surface energy and work function", "of": {"face": "(1 0 -1 0)", "termination": "half a plane of Mg, with Mg2Pt at 1.33 Å beneath it as cut"}, "method": {"name": "r²SCAN on a slab", "program": "dft", "known_error": "In our r²SCAN tests, work functions were 0.2 eV too low on average and up to 0.7 (37 faces of 16 crystals), and five elements' mean surface energies within 21% of measurement; compounds' are untested."}, "notes": ["The surface stress is rough: in our test on one face of a metal, it went from 0.8 to 1.9 N/m with the mesh and the thickness.", "The cut leaves half of one plane on each side, and a face that ends in a whole plane can have very different values.", "The cut breaks 26.3 Mg–Mg (2.94 to 3.01 Å) and 15.8 Mg–Pt (2.65 to 3.01 Å) bonds per nm², for the two new faces together.", "The slab is bare and stoichiometric. A learned potential (PET-OMat) chose its cut and starting positions, from which r²SCAN relaxed it. A reconstruction may have been missed, and no other thickness was tried.", "The values leave out spin–orbit coupling.", "The remaining notes are on the crystal's structure and ground state.", "A real form can lie above another if it is made at high pressure or temperature. DFT can also misrank two forms, as r²SCAN puts rutile above anatase, and hcp Co above bcc."], "caution": "The crystal's structure or ground state is in some doubt; see the notes after the results.", "values": {"surface_energy_J_per_m2": 1.0, "work_function_eV": 3.37, "tensile_surface_stress_averaged_over_directions_N_per_m": 2.1, "outer_atoms_move_out_from_slab_middle_A": {"Mg": -0.09}}, "structure": {"cell": {"a": 4.594, "c": 8.281}, "sites": [["Mg", "2b", 0, 0, 0.25], ["Mg", "4f", "1/3", "2/3", 0.5771], ["Pt", "2c", "1/3", "2/3", 0.25]], "relaxed_in": "r²SCAN", "starting_structure": "a calculated one from the Materials Project", "slab": {"atoms": 24, "thickness_A": 11.9, "surface_cell": {"a": 4.59, "b": 8.28, "gamma": 90.0}}}, "ground_state": {"method": "r²SCAN", "program": "dft", "energy_above_hull_meV_per_atom": 17, "magnetic_order": "none"}, "notes_on_the_results": {"notes": ["The remaining notes are on the crystal's structure and ground state.", "The crystal lies 17 meV per atom above another structure of this formula, one from the Materials Project in space group P6_3cm."]}, "run_times": {"this_property": ["The learned potential PET-OMat, first guess at the structure, which DFT may not use (8 atoms): 8 s on 4 vCPUs (Intel Xeon).", "The learned potential PET-OMat, screening and relaxations of candidate slabs, 3 runs (at most 112 atoms): from 1.7 min (1 face) to 4.8 min (13 faces) on 16 vCPUs (AMD EPYC), summing to 8.4 min.", "r²SCAN relaxation in a fixed cell, 3 runs (cell with vacuum): from 18 s (24 atoms, 40 k-points, 4 steps) to 95 s (24 atoms, 32 k-points, 5 steps) on 16 vCPUs, summing to 2.4 min.", "r²SCAN single point, 4 runs: from 20 s (16 atoms, 672 k-points) to 35 s (32 atoms, 84 k-points, cell with vacuum) on 16 vCPUs (AMD EPYC), summing to 1.8 min.", "r²SCAN single point, 2 runs (8 atoms): 42 s (1,428 k-points) and 1.8 min (1,368 k-points) on 4 vCPUs (AMD EPYC).", "Together these used 3.5 vCPU-hours.", "These runs were for 3 cuts of its faces together."]}}